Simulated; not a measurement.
{"step": "AlI2* + CuCl* → AlClI2* + Cu*", "face": "θ-CuAl₂(101)", "about": "Part of a network of reactions for the thermal atomic layer deposition of CuAl2 on itself. The slab was cut from the crystal at rev-vdW-DF2's lattice (a = 6.044, c = 4.870 Å), and is 6.3 Å thick, with its lowest 42% of atoms held and Al and Cu outermost. In rev-vdW-DF2 its surface energy is 20% above that of the lowest face that was tried, (001), at chemical potentials midway between those of the film's equilibria with its two neighbouring solids. In rev-vdW-DF2's tests of this slab with Cl, CO and an adatom, a finer k-mesh than the energies' moved an energy of adsorption by up to 0.03 eV (2.5%), a wider cell (where the site was the same) by 0.01 eV (1.1%), and more held layers by 0.11 eV (10.4%), where the percentages are of those energies' mean size. By rev-vdW-DF2's static energies this ending would take up more Al even at the film's Al-poor limit, so a lone fragment here binds to a face that would probably be partly covered. The film is taken to be this form of the crystal, though it may grow in another, or be amorphous.", "method": "Plane-wave PAW DFT in our DFT code. rev-vdW-DF2 made the structures and vibrations, from starts that learned potentials proposed, and r²SCAN+rVV10, optB88-vdW and RPBE are single points on those structures. optB88-vdW is close kin to rev-vdW-DF2, so their agreement shows little, and RPBE has no dispersion, so it binds large fragments too weakly. A star marks what is adsorbed. Each fragment is alone in its cell on a clean face, where a film that grows is crowded and rough. Energies are electronic, with no zero-point energy unless they say so. The slab is Al48Cu24, with its lowest 30 atoms held, in a cell of 1.41 nm² by 22.5 Å, with a dipole correction. Its k-mesh is 2×2 shifted for structures and 3×3 shifted for energies, which are extrapolated from a Gaussian smearing of 0.2 eV. Each energy had a search for lower electronic states. rev-vdW-DF2's also tested for a magnet, and the other methods have spin only where it found one. Wavenumbers are with the slab held still, so by the reduced mass the stretch of a bond to one of its atoms is too low, by up to about half where that atom is much the lighter. Reactants and products are each at their lowest found, and apart, from runs that aren't among those timed here. For a metal complex that any cycle doses, a whole silane, H2, O2, O3 and N2O, that is only among the forms in which it lands from the gas. Atoms count as bonded within 1.22 times the sum of their covalent radii plus 0.1 Å, and hollows of different stacking aren't told apart.", "search": "The learned potential PET-MAD began 18 scans and 40 guesses with the bonds half made, and refined the lowest, which it also tried at 24 other places. Another learned potential climbed from 32 copies of the lowest tops. DFT tried 3 of the lowest paths, and a lower one may exist. Moves between sites and conformers are taken to be faster than the step. One calculator jumped between all these structures, which is the likely cause of any warning on its trajectory's energy.", "known_errors": ["Against 15 barriers of small molecules on Ru, Rh, Ir and NiAl, derived from measurements (three are those of functionals that match molecular beams, one of them RPBE), the mean absolute error was 0.41 eV (46% of the mean size) in rev-vdW-DF2, 0.50 (55%) in r²SCAN+rVV10, 0.35 (39%) in optB88-vdW and 0.16 (18%) in RPBE. On average rev-vdW-DF2 put the 7 from the gas 0.56 eV (77%) too low, the 5 splittings on the surface 0.29 eV (31%) too low and the 3 recombinations 0.28 eV (22%) too high. In rev-vdW-DF2, 29 differences between them of over 0.2 eV (0.87 on average) were 58% off, and 86% had the right sign. So rev-vdW-DF2 missed our pass mark (0.2 eV and 25%, with differences under 50% off and 85% right in sign). RPBE met it. Trends between faces are barely tested. No measured case had a halogen, a precursor or a large ligand, or was on Mo or a silicide.", "In all 26 whole reactions that were checked against tabulated enthalpies (of metal halides, carbonyls and RuO₄), all four methods put the way from the gaseous precursor to the film too far uphill, by a mean 1.6 to 1.9 eV a molecule (47% to 57% of the mean size). Their spread doesn't show this error, and how it's shared among the steps is unknown.", "A random 162 steps were searched again on PET-MAD alone, about three times as hard and from another seed. In rev-vdW-DF2 its top was over 0.1 eV lower (about 14% of a typical barrier) in 24, and that much higher in 11. Only 10 of the lower ones were converged saddles that lead to the products, and those were at most 0.5 eV lower.", "As a test of the program alone, VASP made r²SCAN+rVV10 single points on the same structures for 1099 steps of smaller fragments without spin. Its barriers differed from our DFT code's by a mean 0.004 eV (0.6% of their mean size), and by at most 0.03."], "outcome": "The top is a saddle that was converged on DFT's forces, with a negative curvature along its mode. DFT relaxations from its two sides gave the structures before and after it. Those could stop at 0.05 eV/Å, so either may be a shelf and no true minimum. It's the highest point of a path of several stages, not all of which DFT followed.", "top_above_the_reactants_eV": {"rev-vdW-DF2": 0.03, "r²SCAN+rVV10": 0.05, "optB88-vdW": 0.01, "RPBE": 0.17, "range": "0.16 eV, of values near zero (0.04 eV without RPBE)"}, "reaction_energy_eV": {"rev-vdW-DF2": -0.27, "r²SCAN+rVV10": -0.28, "optB88-vdW": -0.28, "RPBE": -0.24, "range": "0.04 eV, 15% of their mean size (0.01 eV without RPBE)", "signs": "agree"}, "rates": {"about": "By transition-state theory, at kT/h over the highest in free energy of the top and the two sides, with no tunnelling, diffusion or count of equivalent paths. Where two fragments meet, a constant is per site, and is to be multiplied by both coverages. The adsorbate's atoms vibrate harmonically on a rigid slab, with imaginary modes and those under 50 cm⁻¹ raised to that, which understates the entropy of what is loosely bound.", "°C": [200, 300, 400], "forward": {"rev-vdW-DF2_zero_point_change_to_the_top_eV": -0.01, "rev-vdW-DF2_prefactor_over_the_top_at_300_°C_per_s": "2.4e+12", "log10_rate_constant_per_s": {"rev-vdW-DF2": [12.1, 12.2, 12.2], "r²SCAN+rVV10": [11.9, 12.0, 12.1], "optB88-vdW": [12.3, 12.3, 12.3], "RPBE": [10.6, 10.9, 11.2], "range": [1.7, 1.4, 1.1], "range_without_RPBE": [0.4, 0.3, 0.2]}}, "backward": {"rev-vdW-DF2_zero_point_change_to_the_top_eV": -0.01, "rev-vdW-DF2_prefactor_over_the_top_at_300_°C_per_s": "1.9e+12", "log10_rate_constant_per_s": {"rev-vdW-DF2": [9.2, 9.7, 10.1], "r²SCAN+rVV10": [8.9, 9.5, 9.9], "optB88-vdW": [9.2, 9.8, 10.2], "RPBE": [8.0, 8.7, 9.3], "range": [1.2, 1.1, 0.9], "range_without_RPBE": [0.3, 0.3, 0.3]}}}, "in_rev-vdW-DF2": {"apart": {"AlI2*": "Al to 1 Al and 1 Cu; I to 1 Al", "CuCl*": "Cu to 5 Al and 1 Cu; Cl to 1 Al", "AlClI2*": "Al to 1 Al and 1 Cu; I to 1 Al (×2)", "Cu*": "Cu to 5 Al and 1 Cu"}, "along_the_path": {"before": {"eV_against_the_top_on_the_structures_mesh": -0.04, "parting_Cu4–Cl5_Å": 2.4, "forming_Al1–Cl5_Å": 3.67, "bonded": "Al to 1 Al and 1 Cu; Cu to 5 Al and 1 Cu; Cl to 1 Al"}, "top": {"eV_against_the_top_on_the_structures_mesh": 0.0, "parting_Cu4–Cl5_Å": 2.43, "forming_Al1–Cl5_Å": 2.8, "bonded": "Al to 1 Al and 1 Cu; Cu to 5 Al and 1 Cu; Cl to 1 Al"}, "after": {"eV_against_the_top_on_the_structures_mesh": -0.01, "parting_Cu4–Cl5_Å": 2.48, "forming_Al1–Cl5_Å": 2.51, "bonded": "Al to 2 Al and 1 Cu; Cu to 5 Al and 1 Cu; Cl to 1 Al"}}, "at_the_top": {"bonds_to_the_slab_Å": {"Al1–Cu(s)": [2.34], "Al1–Al(s)": [3.03], "Cu4–Al(s)": [2.41, 2.52, 2.63, 2.67, 2.74], "Cu4–Cu(s)": [2.5], "Cl5–Al(s)": [2.34]}, "own_bonds_Å": {"Al1–I2": 2.53, "Al1–I3": 2.54, "Al1–Cl5": 2.8, "Cu4–Cl5": 2.43}, "bader_charge_e": -1.05, "bader_charges_e": {"Al1": 1.8, "I2": -0.69, "I3": -0.69, "Cu4": -0.71, "Cl5": -0.77}, "work_function_eV": {"clean": 4.6, "with_it": 5.0}, "d_band_centre_of_the_bonded_atoms_when_clean_eV": -3.3, "largest_move_of_a_slab_atom_Å": 0.17, "wavenumbers_cm-1": "53i 12 22 24 42 44 90 91 105 112 125 164 238 335 349", "structure_Å": "Al1 0.00 0.00 1.92; I2 -1.57 -1.46 3.26; I3 1.05 2.00 3.07; Cu4 3.56 -0.45 0.37; Cl5 2.28 -1.62 2.08; Cu(s) -0.16 -0.26 -0.40; Al(s) -1.52 1.78 -0.01; Al(s) 3.91 -0.15 -1.99; Al(s) 1.88 1.29 -0.64; Al(s) 4.94 -2.58 -0.67; Cu(s) 5.97 -0.28 -0.26; Al(s) 4.59 1.83 0.04; Al(s) 1.46 -2.04 -0.08"}}, "run_times": ["a search for a fragment's poses with the learned potential PET-MAD (75 atoms): 286 s on 16 vCPUs (AMD EPYC).", "a search for a step's saddles with the learned potential PET-MAD (77 atoms): 1,209 s on 16 vCPUs (AMD EPYC).", "rev-vdW-DF2 search for a saddle and its ends in our DFT code, with the learned potential PET-MAD choosing the steps, 2 runs (77 atoms): 309 to 342 s each on 16 vCPUs (AMD EPYC).", "rev-vdW-DF2 relaxation of a slab in our DFT code (72 atoms): 53 s on 16 vCPUs (Intel Xeon).", "rev-vdW-DF2 single point on a slab in our DFT code, with a search for lower electronic states, 3 runs (72 to 77 atoms): 18 to 413 s each on 16 vCPUs (AMD EPYC, Intel Xeon).", "r²SCAN+rVV10 single point on a slab in our DFT code, with a search for lower electronic states, 2 runs (72 to 77 atoms): 121 to 152 s each on 16 vCPUs (AMD EPYC, Intel Xeon).", "optB88-vdW single point on a slab in our DFT code, with a search for lower electronic states, 2 runs (72 to 77 atoms): 28 to 39 s each on 16 vCPUs (AMD EPYC).", "RPBE single point on a slab in our DFT code, with a search for lower electronic states, 2 runs (72 to 77 atoms): 21 to 35 s each on 16 vCPUs (AMD EPYC).", "searches for saddles and their ends with a learned potential, and not DFT (77 atoms): 26 s on one shared H100.", "rev-vdW-DF2 force constants of an adsorbate by finite differences in our DFT code (77 atoms): 529 s on 16 vCPUs (Intel Xeon)."]}